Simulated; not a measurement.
{"molecule": "(SiMe2O)3", "what": "How hexamethylcyclotrisiloxane ionises, takes up an electron and breaks into ions, in the gas", "formula": "C6H18O3Si3", "smiles": "C[Si]1(C)O[Si](C)(C)O[Si](C)(C)O1", "about": "Each species is calculated as one molecule in vacuum, in its lowest form found. Molecules are chosen to fill series, and some have never been made.", "series": ["The ions of siloxanes, in the gas", "Ions by the loss of CH3 from siloxanes, in the gas", "Ions by the loss of H from siloxanes, in the gas"], "method": {"program": "PySCF 2.15.1, with density fitting. Our own code converges most of its orbitals, by direct minimisation, moves the atoms, and does some of its sums in a faster order.", "structures": "Relaxed in ωB97X-D3(BJ) and def2-TZVP (def2-SVP on C and H past 12 atoms), with core potentials beyond Kr, and with diffuse s and p functions for an anion. Differences of its forces gave the harmonic vibrations. Hirshfeld's charges and spins rest on spherical, spin-restricted Hartree–Fock atoms in their ground configurations, with fractional fillings.", "search": "A neutral's shapes, conformers and spins were searched with the learned potential OrbMol-v2, and then with DFT. Each ion was relaxed in its likely spins, first in def2-SVP, from the neutral's structure, from forms that the potential proposed and, with up to 8 atoms, from stretched and bent ones. It's the lowest form that any start reached, even if its bonds changed. Other isomers weren't searched for, and may lie lower.", "energies": "Differences of single points on those structures, with all electrons and scalar relativity (X2C), in x2c-TZVPPall with diffuse s, p and d functions (on H, x2c-TZVPall with a diffuse s). Each electronic state is the lowest found in ωB97X-D3(BJ), and the other methods start from it. Open shells are unrestricted, and so is a singlet where that was found to lower it. The main method is ωB97M-V, whose VV10 term is added after convergence, and B2GP-PLYP is a double hybrid. Each species has the spin that is lowest in ωB97M-V, unless all three other functionals put another lower. PBE0, and r²SCAN more so, tend to spread a hole or an extra electron too widely, which makes such ions too stable. An anion counts only if it holds its electron, in ωB97M-V and at its own structure, since the energy of one that doesn't depends on the basis.", "shared_terms": "Every method's value includes the same spin–orbit shift, from two-component X2C with Boettger's screening, in a split-valence basis, with 30% exact and 70% non-collinear Slater exchange, whose spin part is scaled where a transition metal's spin would otherwise change. In tests that scaling itself lowered a state by up to 0.14 eV (2% of an ionisation energy), and which states had it isn't recorded. The shift can also miss much of a degenerate level's lowering, which matters most in small radicals of heavy metals. Adiabatic values and thresholds are for 0 K, with the same unscaled zero-point energies. Vertical ones have none. An affinity is positive where the anion lies below the neutral.", "neutrals_whose_search_was_refined_in_PBE0-D3(BJ)_in_dft": ["CH3"]}, "checks_against_measurements": ["On 58 measured vertical ionisation energies of main-group molecules (all closed-shell, and mostly halides, hydrides and organics), ωB97M-V is off by a mean of 0.14 eV (1.3%), which passes the limit of 3% that was set beforehand, as do its trends. Its mean signed error is -0.7%, and its largest is 0.64 eV. Its differences between related molecules are 8% off, and 123 of the 123 that are clearly not zero have the right sign. The other methods' mean errors are PBE0-D3(BJ) 2.6% on 58, r²SCAN-D4 3.9% on 58, B2GP-PLYP-D3(BJ) 1.5% on 58, CCSD(T) 0.8% on 57.", "On 34 measured adiabatic ionisation energies of main-group molecules (mostly small hydrides, halides and alkyls, and none of Ga, In, Sn or Zn), ωB97M-V is off by a mean of 0.16 eV (1.6%), which passes the limit of 3% that was set beforehand, as do its trends. Its mean signed error is -1.5%, and its largest is 0.49 eV. Its differences between related molecules are 6% off, and 62 of the 63 that are clearly not zero have the right sign. The other methods' mean errors are PBE0-D3(BJ) 2.0% on 52, r²SCAN-D4 2.6% on 52, B2GP-PLYP-D3(BJ) 1.4% on 52, CCSD(T) 0.7% on 52. Cases that ωB97M-V was probably fitted to don't count for it.", "On 16 measured thresholds of dissociative ionisation (of halomethanes, three hydrides and three carbonyls), ωB97M-V is off by a mean of 0.25 eV (2.1%), which passes the limit of 3% that was set beforehand, as do its trends. It had no case like this one, so this counts as unchecked.", "Vertical affinities and the other thresholds have no check of their own."], "check_of_the_search": "120 of these molecules, of up to 25 atoms, were drawn at random and calculated again from other starts, with twice the search. Of 63 main-group ones, 59 kept their ionisation energies and adiabatic affinity within 0.05 eV (about 0.5% of an ionisation energy), and in 1 a value changed by over 0.2 eV or only one search found the ion. Of 57 with a transition metal, 54 kept their ionisation energies and adiabatic affinity within 0.05 eV (about 0.5% of an ionisation energy), and in none a value changed by over 0.2 eV or only one search found the ion.", "check_in_a_second_code": "Psi4 1.11 repeated ωB97M-V's single points for 56 small molecules drawn at random, from its own first guess and with no search for the electronic state. Of 99 adiabatic ionisation energies and affinities, 88 agree within 0.02 eV (about 0.2% of an ionisation energy, or 1% of an affinity), and 9 differ by over 0.1 eV. In 8 of those Psi4's total energies are the higher, as they would be if it stopped in a higher state. The median difference is 0.3 meV. ", "doubts": ["Some of these results are doubtful; see the notes after them."], "ionisation": {"vertical_ionisation_energy": {"eV": {"ωB97M-V": 9.7, "PBE0-D3(BJ)": 9.02, "r²SCAN-D4": 8.61, "B2GP-PLYP-D3(BJ)": 9.4}, "agreement": "They agree on its sign, and span 1.09 eV (11% of ωB97M-V's).", "of_which_eV": {"spin–orbit": 0.0}}, "adiabatic_ionisation_energy": {"eV": {"ωB97M-V": 9.16, "PBE0-D3(BJ)": 8.97, "r²SCAN-D4": 8.83, "B2GP-PLYP-D3(BJ)": 9.13}, "agreement": "They agree on its sign, and span 0.33 eV (4% of ωB97M-V's).", "of_which_eV": {"zero-point": -0.05, "spin–orbit": 0.0}}, "the_ion's_relaxation_from_the_neutral's_structure_in_ωB97M-V_eV": -0.49, "the_orbital_that_is_emptied_in_ωB97M-V": {"percent_on": {"C 2p": 56, "O 2p": 29, "C 2s": 6, "beyond the free atoms' filled and partly filled shells": 5}, "rms_radius_Å": 2.8, "without_that_electron_it_is_a": "doublet"}}, "attachment": {"notes": ["At the neutral's structure, (SiMe2O)3⁻ isn't bound in these calculations, so no vertical affinity is given.", "No form of (SiMe2O)3⁻ was found that holds its electron and lies less than 1 eV above (SiMe2O)3, in ωB97X-D3(BJ) and without zero-point energy."]}, "breaking": {"a_threshold_is": "The least energy that an electron has to bring, for two parts at rest in their lowest forms. An ion can appear later than that, since no barrier or rate of breaking is calculated, and attachment happens only at the molecule's resonances, which aren't calculated either. A negative threshold means that the step gives out energy. To break a bond into neutrals or an ion pair, an electron usually has to excite the molecule first, which can take several eV more than the energy given. Only the breaks that are listed were calculated, and another, such as one within a ligand or the loss of H2 or HX, may need less.", "breaks": [{"parts": [{"species": "C5H15O3Si3 (SMILES C[Si]1O[Si](C)(C)O[Si](C)(C)O1)", "spins": {"C5H15O3Si3 (SMILES C[Si]1O[Si](C)(C)O[Si](C)(C)O1)": "doublet"}, "notes": ["Its ions weren't calculated here."]}, {"species": "CH3", "name": "methyl radical", "spins": {"CH3": "doublet", "CH3⁺": "singlet", "CH3⁻": "singlet"}, "in_ωB97M-V_eV": {"adiabatic ionisation energy": 9.74, "adiabatic electron affinity": 0.05}}], "thresholds": [{"bond dissociation energy at 0 K": "(SiMe2O)3 → C5H15O3Si3 (SMILES C[Si]1O[Si](C)(C)O[Si](C)(C)O1) + CH3", "eV": {"ωB97M-V": 4.18, "PBE0-D3(BJ)": 3.96, "r²SCAN-D4": 3.77, "B2GP-PLYP-D3(BJ)": 4.01}, "agreement": "They agree on its sign, and span 0.41 eV (10% of ωB97M-V's).", "of_which_eV": {"zero-point": -0.21, "spin–orbit": 0.0}}, {"dissociative ionisation": "e⁻ + (SiMe2O)3 → C5H15O3Si3 (SMILES C[Si]1O[Si](C)(C)O[Si](C)(C)O1) + CH3⁺ + 2 e⁻", "eV": {"ωB97M-V": 13.91, "PBE0-D3(BJ)": 13.95, "r²SCAN-D4": 13.92, "B2GP-PLYP-D3(BJ)": 13.79}, "agreement": "They agree on its sign, and span 0.16 eV (1% of ωB97M-V's).", "of_which_eV": {"zero-point": -0.17, "spin–orbit": 0.0}, "dissociation_energy_of_(SiMe2O)3⁺_into_these_in_ωB97M-V_eV": 4.75}, {"dissociative attachment": "e⁻ + (SiMe2O)3 → C5H15O3Si3 (SMILES C[Si]1O[Si](C)(C)O[Si](C)(C)O1) + CH3⁻", "eV": {"ωB97M-V": 4.12, "PBE0-D3(BJ)": 4.03, "r²SCAN-D4": 3.9, "B2GP-PLYP-D3(BJ)": 4.06}, "agreement": "They agree on its sign, and span 0.22 eV (5% of ωB97M-V's).", "of_which_eV": {"zero-point": -0.24, "spin–orbit": 0.0}}]}, {"parts": [{"species": "C6H17O3Si3 (SMILES [CH2][Si]1(C)O[Si](C)(C)O[Si](C)(C)O1)", "spins": {"C6H17O3Si3 (SMILES [CH2][Si]1(C)O[Si](C)(C)O[Si](C)(C)O1)": "doublet", "C6H17O3Si3⁺ (from the SMILES [CH2][Si]1(C)O[Si](C)(C)O[Si](C)(C)O1)": "singlet", "C6H17O3Si3⁻ (from the SMILES [CH2][Si]1(C)O[Si](C)(C)O[Si](C)(C)O1)": "singlet"}, "in_ωB97M-V_eV": {"adiabatic ionisation energy, to C6H17O3Si3⁺ (from the SMILES [CH2][Si]1(C)O[Si](C)(C)O[Si](C)(C)O1) (rearranged)": 6.03, "adiabatic electron affinity": 1.38}, "notes": ["C6H17O3Si3⁺ (from the SMILES [CH2][Si]1(C)O[Si](C)(C)O[Si](C)(C)O1) has 1 stretched or broken Si–C bond (2.78 Å) and 1 new C–C contact at a bonding distance (1.55 Å).", "In the search's def2-SVP, the lowest form with the neutral's bonds is a singlet 1.6 eV higher, which may not be a minimum."]}, {"species": "H", "name": "hydrogen atom", "spins": {"H": "doublet", "H⁺": "singlet", "H⁻": "singlet"}, "in_ωB97M-V_eV": {"adiabatic ionisation energy": 13.45, "adiabatic electron affinity": 0.76}}], "thresholds": [{"bond dissociation energy at 0 K": "(SiMe2O)3 → C6H17O3Si3 (SMILES [CH2][Si]1(C)O[Si](C)(C)O[Si](C)(C)O1) + H", "eV": {"ωB97M-V": 4.35, "PBE0-D3(BJ)": 4.21, "r²SCAN-D4": 4.14, "B2GP-PLYP-D3(BJ)": 4.25}, "agreement": "They agree on its sign, and span 0.21 eV (5% of ωB97M-V's).", "of_which_eV": {"zero-point": -0.37, "spin–orbit": 0.0}}, {"dissociative ionisation": "e⁻ + (SiMe2O)3 → C6H17O3Si3⁺ (from the SMILES [CH2][Si]1(C)O[Si](C)(C)O[Si](C)(C)O1) (rearranged) + H + 2 e⁻", "eV": {"ωB97M-V": 10.38, "PBE0-D3(BJ)": 10.29, "r²SCAN-D4": 10.39, "B2GP-PLYP-D3(BJ)": 10.34}, "agreement": "They agree on its sign, and span 0.10 eV (1% of ωB97M-V's).", "of_which_eV": {"zero-point": -0.19, "spin–orbit": 0.0}, "dissociation_energy_of_(SiMe2O)3⁺_into_these_in_ωB97M-V_eV": 1.22}, {"dissociative ionisation": "e⁻ + (SiMe2O)3 → C6H17O3Si3 (SMILES [CH2][Si]1(C)O[Si](C)(C)O[Si](C)(C)O1) + H⁺ + 2 e⁻", "eV": {"ωB97M-V": 17.8, "PBE0-D3(BJ)": 17.85, "r²SCAN-D4": 17.75, "B2GP-PLYP-D3(BJ)": 17.83}, "agreement": "They agree on its sign, and span 0.10 eV (1% of ωB97M-V's).", "of_which_eV": {"zero-point": -0.37, "spin–orbit": 0.0}, "dissociation_energy_of_(SiMe2O)3⁺_into_these_in_ωB97M-V_eV": 8.64}, {"dissociative attachment": "e⁻ + (SiMe2O)3 → C6H17O3Si3⁻ (from the SMILES [CH2][Si]1(C)O[Si](C)(C)O[Si](C)(C)O1) + H", "eV": {"ωB97M-V": 2.97, "PBE0-D3(BJ)": 2.98, "r²SCAN-D4": 2.96, "B2GP-PLYP-D3(BJ)": 3.0}, "agreement": "They agree on its sign, and span 0.04 eV (1% of ωB97M-V's).", "of_which_eV": {"zero-point": -0.39, "spin–orbit": 0.0}}, {"dissociative attachment": "e⁻ + (SiMe2O)3 → C6H17O3Si3 (SMILES [CH2][Si]1(C)O[Si](C)(C)O[Si](C)(C)O1) + H⁻", "eV": {"ωB97M-V": 3.58, "PBE0-D3(BJ)": 3.63, "r²SCAN-D4": 3.46, "B2GP-PLYP-D3(BJ)": 3.74}, "agreement": "They agree on its sign, and span 0.28 eV (8% of ωB97M-V's).", "of_which_eV": {"zero-point": -0.37, "spin–orbit": 0.0}}, {"ion pair": "e⁻ + (SiMe2O)3 → C6H17O3Si3⁺ (from the SMILES [CH2][Si]1(C)O[Si](C)(C)O[Si](C)(C)O1) (rearranged) + H⁻ + e⁻", "eV": {"ωB97M-V": 9.62, "PBE0-D3(BJ)": 9.71, "r²SCAN-D4": 9.71, "B2GP-PLYP-D3(BJ)": 9.83}, "agreement": "They agree on its sign, and span 0.21 eV (2% of ωB97M-V's).", "of_which_eV": {"zero-point": -0.19, "spin–orbit": 0.0}}]}], "notes": ["Some or all of the channels that give an ion of C5H15O3Si3 (SMILES C[Si]1O[Si](C)(C)O[Si](C)(C)O1) are missing here, and they may need much less than those given."]}, "structures": [{"species": "(SiMe2O)3", "spin": "singlet", "starts_relaxed": {"by the learned potential": 16, "by DFT": 1}, "in_ωB97X-D3(BJ)": {"parts": [{"part": "CH3", "count": 1, "distances_Å": {"C–H": [1.101, 1.101, 1.101]}, "Hirshfeld_charge_e": -0.08}, {"part": "Si", "count": 1, "distances_Å": {"C–Si": 1.856}, "Hirshfeld_charge_e": 0.51}, {"part": "CH3", "count": 5, "distances_Å": {"Si–C": 1.856, "C–H": [1.101, 1.101, 1.101]}, "Hirshfeld_charge_e": -0.08}, {"part": "O", "count": 3, "distances_Å": {"Si–O": [1.645, 1.645]}, "Hirshfeld_charge_e": -0.36}, {"part": "Si", "count": 2, "Hirshfeld_charge_e": 0.51}], "zero_point_energy_eV": 6.523, "atoms_Å": "C 0.000 0.000 0.000; Si 0.440 1.084 -1.441; C -0.896 1.115 -2.728; O 1.836 0.539 -2.120; Si 3.295 1.255 -2.376; C 4.621 0.250 -1.555; C 3.579 1.430 -4.202; O 3.244 2.750 -1.691; Si 2.048 3.573 -0.917; C 1.676 5.133 -1.851; C 2.574 3.912 0.831; O 0.709 2.617 -0.906; H -0.920 0.354 0.492; H 0.809 0.002 0.747; H -0.162 -1.040 -0.325; H -1.838 1.502 -2.309; H -1.084 0.105 -3.124; H -0.606 1.764 -3.571; H 4.427 0.163 -0.474; H 4.662 -0.766 -1.977; H 5.609 0.719 -1.688; H 2.778 2.030 -4.663; H 4.539 1.930 -4.406; H 3.593 0.444 -4.695; H 1.368 4.902 -2.883; H 2.563 5.785 -1.896; H 0.860 5.695 -1.369; H 2.787 2.969 1.360; H 1.784 4.443 1.384; H 3.486 4.530 0.854"}}, {"species": "(SiMe2O)3⁺", "spin": "doublet", "⟨S²⟩_in_ωB97M-V": 0.75, "starts_relaxed": {"by the learned potential": 32, "by DFT": 2}, "in_ωB97X-D3(BJ)": {"parts": [{"part": "CH3", "count": 1, "distances_Å": {"C–H": [1.099, 1.099, 1.104]}, "Hirshfeld_charge_e": 0.09, "Hirshfeld_spin": 0.08}, {"part": "Si", "count": 1, "distances_Å": {"C–Si": 1.834}, "Hirshfeld_charge_e": 0.6, "Hirshfeld_spin": 0.12}, {"part": "CH3", "count": 1, "distances_Å": {"Si–C": 2.183, "C–H": [1.096, 1.096, 1.096]}, "Hirshfeld_charge_e": 0.3, "Hirshfeld_spin": 0.65}, {"part": "O", "count": 2, "distances_Å": {"Si–O": [1.591, 1.71]}, "Hirshfeld_charge_e": -0.32, "Hirshfeld_spin": 0.06}, {"part": "Si", "count": 2, "Hirshfeld_charge_e": 0.53, "Hirshfeld_spin": 0.0}, {"part": "CH3", "count": 4, "distances_Å": {"Si–C": 1.841, "C–H": [1.101, 1.101, 1.102]}, "Hirshfeld_charge_e": -0.02, "Hirshfeld_spin": 0.0}, {"part": "O", "count": 1, "distances_Å": {"Si–O": [1.643, 1.643]}, "Hirshfeld_charge_e": -0.35, "Hirshfeld_spin": 0.0}], "zero_point_energy_eV": 6.469, "atoms_Å": "C 0.000 0.000 0.000; Si 1.087 1.167 -0.904; C -0.143 1.552 -2.666; O 2.383 0.580 -1.617; Si 3.754 1.454 -2.143; C 5.173 0.903 -1.108; C 3.934 1.176 -3.953; O 3.338 3.015 -1.845; Si 2.435 3.790 -0.711; C 1.623 5.270 -1.442; C 3.374 4.084 0.845; O 1.212 2.652 -0.349; H -0.956 0.474 0.263; H 0.527 -0.271 0.931; H -0.173 -0.913 -0.586; H -1.031 1.976 -2.183; H -0.214 0.534 -3.065; H 0.525 2.249 -3.187; H 4.978 1.057 -0.036; H 5.384 -0.166 -1.268; H 6.080 1.470 -1.373; H 3.037 1.494 -4.507; H 4.788 1.753 -4.341; H 4.117 0.113 -4.170; H 1.050 5.018 -2.347; H 2.382 6.017 -1.724; H 0.940 5.740 -0.717; H 3.793 3.151 1.250; H 2.727 4.533 1.615; H 4.209 4.778 0.659"}}], "notes_on_the_results": {"doubts": ["In r²SCAN-D4 the adiabatic ionisation energy is above the vertical one, by up to 0.27 eV in electronic energy, which a method's own lowest structures and states couldn't give. These are single points on ωB97X-D3(BJ)'s, so at least one of the two values is poor there."]}, "run_times": ["search over shapes, conformers and spins, with the learned potential OrbMol-v2, 3 runs (26 to 30 atoms): 45 to 78 s each on 4 vCPUs (AMD EPYC).", "ωB97X-D3(BJ) relaxations of a neutral species, with its vibrations, and its single points in four functionals and with spin–orbit coupling, and its ions at that structure, its Hartree–Fock orbitals and its dipole in small fields, in PySCF, 2 runs (29 to 30 atoms): 2,283 to 3,990 s each on 16 vCPUs (AMD EPYC).", "search over the ions' shapes, conformers and spins, with the learned potential OrbMol-v2, 3 runs (4 to 30 atoms): 24 to 328 s each on 4 vCPUs (AMD EPYC).", "ωB97X-D3(BJ) relaxations of a cation, with its vibrations, and its single points in four functionals and with spin–orbit coupling, in PySCF, 2 runs (29 to 30 atoms): 2,319 to 3,122 s each on 16 vCPUs (AMD EPYC).", "ωB97X-D3(BJ) relaxations of an anion, in PySCF (30 atoms): 904 s on 16 vCPUs (AMD EPYC).", "ωB97X-D3(BJ) relaxations of a neutral species, with its vibrations, and its single points in four functionals and with spin–orbit coupling, in PySCF (26 atoms): 1,473 s on 16 vCPUs (AMD EPYC).", "ωB97X-D3(BJ) relaxations of a neutral species, with its vibrations, and its single points in four functionals and with spin–orbit coupling, and its ions at that structure, its Hartree–Fock orbitals and its dipole in small fields, in PySCF, 2 runs (1 to 4 atoms): 6 to 35 s each on 4 vCPUs (AMD EPYC).", "ωB97X-D3(BJ) relaxations of a cation, with its vibrations, and its single points in four functionals and with spin–orbit coupling, in PySCF, 2 runs (1 to 4 atoms): 4 to 17 s each on 4 vCPUs (AMD EPYC).", "ωB97X-D3(BJ) relaxations of an anion, with its vibrations, and its single points in four functionals and with spin–orbit coupling, in PySCF, 2 runs (1 to 4 atoms): 4 to 29 s each on 4 vCPUs (AMD EPYC).", "ωB97X-D3(BJ) relaxations of an anion, with its vibrations, and its single points in four functionals and with spin–orbit coupling, in PySCF (29 atoms): 2,059 s on 16 vCPUs (AMD EPYC)."]}